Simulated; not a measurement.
{"material": "amorphous SiO₂/largely crystalline HfO₂ with an oxide layer of 75% Lu and 25% Sn", "family": "dipole layers between amorphous silica and largely crystalline hafnia", "design": {"dopant": "Sn", "codopant": "Lu", "share": 75}, "added_cations_1e14_per_cm2": {"Lu": 5.44, "Sn": 1.81}, "method": "Learned potentials made this structure. NEP89 quenched the two films, and PET-MAD relaxed them, and then, with every mass set to 25 u, melted the middle of the stack at 5000 K, held it at 3200 K for 4.5 ps, cooled it to 1400 K in 9 ps and then to 100 K, and relaxed it. r²SCAN at 500 eV (PAW, Γ point, dipole correction) then relaxed it for up to 12 steps, towards 0.12 eV/Å. Atoms tagged 0 stayed where the potentials put them, and those tagged 2 moved as one body. The undoped stacks' and crystalline oxides' values were calculated beforehand in the DFT code, with the same PAW files. A threshold shift is the vacuum step of a blank, which is the same stack with a layer of HfO₂, less this stack's.", "check_against_measurements": "This method missed its check: for six elements, differences between mean shifts were 0.32 V off, where 0.25 was allowed and predicting no change gives 0.44. That supports a large change's direction, and not its size. The other quantities are unchecked. No measured shift was compared for Lu. No measured shift was compared for Sn.", "limits": "There is no silicon channel, gate metal or fixed charge, and the layer was put at the interface by hand. The potentials have no explicit long-range electrostatics. PET-MAD's energies favour large dipoles more than r²SCAN's do, so it probably exaggerates differences between layers. The slab's free faces can set its gap. The melt's height is fixed by an assumed volume for each oxide, which the added thickness mostly repeats.", "note": "This is one small glass. Its step scatters from glass to glass by 0.6 to 1.2 V, depending on the layer, so only the mean of many is a prediction. A state's shares are as the DFT code divides it among the atoms, and another division would give other shares.", "zero_of_the_shifts": "The blank only adds HfO₂ to HfO₂, which should shift nothing, yet its vacuum step lies 0.26 ± 0.05 V from that of the stack with no layer, for an unknown cause. So the zero of these shifts is unsure by about that much, and those from the blank were mostly more negative than the measured ones.", "threshold_shift_of_all_cells_V": {"mean": -0.332, "standard_error": 0.072, "cells": 120, "mean_from_the_stack_with_no_layer": -0.061}, "r2SCAN": {"vacuum_step_hafnia_less_silica_eV": -1.099, "slab_gap_eV": 2.972, "highest_filled_state_shares": {"O": 0.94, "Si": 0.06, "Hf": 0.0, "Lu": 0.0, "Sn": 0.0}, "lowest_empty_state_shares": {"O": 0.56, "Si": 0.01, "Hf": 0.09, "Lu": 0.02, "Sn": 0.31}, "threshold_shift_V": -0.59, "largest_force_left_eV_per_angstrom": 0.089, "dopants": {"Lu": {"effective_coordination_number": 5.61, "oxygen_bond_angstrom": 2.226, "share_of_its_oxygens_on_Si": 0.21, "share_of_its_oxygens_on_Hf": 0.86}, "Sn": {"effective_coordination_number": 5.0, "oxygen_bond_angstrom": 2.044, "share_of_its_oxygens_on_Si": 0.1, "share_of_its_oxygens_on_Hf": 0.9}}, "Si_O_Si_bridges": 43, "oxygens_on_one_Si": 9, "O_O_bonds": 0}, "structure_from_the_learned_potentials": {"cell_angstrom": [10.5, 10.5, 29.0], "elements": "O O O O O O O O O Si O O Si Si O Si Si Si O O O O O O O Si O O O O O Si O O O O O O O O O O Si Si Si O Si O O O Si O O O Si Si O O Si Si Si O Si O Si Si O O Si O Si Si O Hf O O O O O O O Hf Hf O O O Hf Hf O Hf O O O Hf Hf O Hf O O O Hf O O O O O O Hf O O O O Hf O O Hf O Hf Hf O O O O Hf O Hf O O O O O Hf O Hf Hf O Hf Hf O Hf O Hf O O O O O Lu O O Sn Lu Lu O O O O O O Sn Lu O Lu O Lu", "tags": "100100010010101110101101110110001101111000110010000000101110111110110000222121121221112121122211111112121211212221111122122112111222221221222122111111111111111111111", "positions_angstrom": [[1.01, 2.293, 10.205], [7.977, 2.748, 7.012], [0.426, 9.484, 7.594], [4.376, 9.306, 10.887], [2.584, 2.646, 5.884], [4.185, 0.449, 6.346], [9.515, 9.741, 5.408], [1.594, 5.806, 9.966], [2.039, 4.202, 7.911], [7.746, 1.691, 8.207], [0.027, 9.821, 12.658], [6.371, 1.012, 7.751], [2.401, 1.789, 9.52], [0.568, 9.525, 5.968], [7.214, 3.809, 13.305], [5.465, 5.628, 9.742], [1.638, 5.729, 11.583], [9.56, 9.828, 8.382], [6.741, 9.937, 10.21], [1.297, 8.131, 5.47], [8.535, 6.036, 10.353], [3.712, 1.737, 10.251], [8.597, 4.931, 5.77], [8.72, 8.226, 11.788], [7.504, 2.032, 9.763], [0.884, 2.839, 11.788], [0.085, 3.268, 6.382], [8.421, 6.103, 13.131], [5.518, 4.992, 11.245], [8.351, 9.051, 7.626], [9.152, 0.88, 8.212], [5.559, 10.349, 7.004], [1.816, 4.147, 11.943], [0.156, 6.292, 12.0], [2.138, 6.81, 7.646], [4.158, 0.814, 12.984], [9.916, 9.482, 9.92], [6.306, 1.547, 11.951], [9.95, 3.325, 12.369], [9.245, 4.48, 8.354], [2.243, 1.184, 8.037], [7.773, 6.522, 7.722], [9.094, 6.661, 11.754], [4.041, 9.81, 12.403], [9.147, 3.828, 6.846], [1.614, 5.299, 5.588], [5.369, 1.825, 13.217], [8.038, 7.598, 5.385], [1.598, 0.23, 5.635], [6.657, 4.666, 8.981], [1.607, 3.85, 6.392], [4.051, 5.562, 8.904], [10.165, 6.702, 6.75], [6.602, 9.758, 5.864], [7.22, 0.87, 10.86], [1.216, 6.734, 6.311], [1.402, 1.609, 12.676], [4.934, 8.936, 13.461], [5.522, 8.915, 9.782], [2.69, 1.112, 6.467], [5.822, 4.54, 12.78], [2.455, 9.625, 12.65], [9.459, 9.625, 11.482], [5.793, 7.273, 9.848], [1.304, 0.107, 13.251], [8.066, 5.465, 8.902], [4.794, 3.348, 13.238], [8.583, 0.462, 11.613], [8.619, 6.443, 6.349], [5.19, 9.317, 8.235], [2.451, 5.576, 8.659], [8.099, 9.102, 6.015], [5.326, 3.746, 21.798], [3.856, 7.247, 23.185], [2.56, 2.0, 23.56], [10.091, 0.414, 17.279], [5.002, 8.996, 23.611], [8.847, 5.867, 19.317], [5.469, 2.153, 17.419], [7.855, 3.748, 21.608], [2.165, 8.111, 14.818], [6.442, 5.496, 22.089], [1.192, 1.999, 22.085], [6.32, 5.391, 19.928], [2.638, 7.805, 17.481], [6.744, 9.015, 20.003], [1.193, 8.998, 22.083], [10.474, 7.111, 19.497], [10.254, 1.996, 23.612], [3.666, 1.278, 17.799], [9.229, 2.756, 15.387], [2.561, 9.001, 23.558], [2.559, 5.502, 23.559], [3.856, 0.246, 23.188], [8.558, 3.163, 19.609], [5.248, 7.6, 15.766], [5.318, 3.87, 18.814], [8.83, 1.241, 19.369], [2.021, 10.387, 18.146], [0.284, 6.317, 17.688], [1.226, 6.68, 15.924], [2.606, 7.248, 21.601], [0.963, 1.886, 19.934], [5.001, 5.496, 23.611], [1.117, 5.579, 20.044], [7.81, 5.499, 23.564], [7.623, 3.775, 17.979], [9.091, 4.272, 13.888], [0.076, 3.749, 21.799], [7.141, 10.277, 17.325], [0.077, 7.249, 21.798], [10.254, 8.998, 23.611], [9.107, 7.248, 23.191], [0.16, 8.516, 16.274], [1.157, 8.86, 19.98], [4.254, 6.359, 17.141], [4.677, 10.43, 18.969], [8.826, 9.124, 16.845], [3.855, 3.746, 23.189], [7.856, 0.248, 21.606], [3.777, 2.618, 19.296], [7.812, 2.0, 23.566], [7.857, 7.247, 21.606], [9.068, 5.235, 17.22], [6.587, 2.295, 19.921], [6.443, 1.998, 22.091], [2.973, 5.773, 15.645], [3.65, 5.094, 18.662], [7.931, 7.145, 17.259], [2.606, 0.248, 21.602], [5.328, 0.248, 21.799], [9.108, 0.246, 23.189], [0.077, 0.248, 21.795], [1.191, 5.5, 22.085], [7.06, 7.156, 19.25], [5.002, 1.997, 23.615], [6.444, 8.998, 22.088], [6.692, 0.328, 19.161], [5.33, 7.247, 21.797], [9.106, 3.747, 23.192], [7.811, 9.0, 23.563], [0.18, 0.15, 19.289], [2.603, 3.748, 21.604], [10.253, 5.498, 23.613], [7.775, 8.895, 15.148], [5.149, 7.495, 18.617], [3.82, 10.422, 16.191], [7.101, 6.88, 14.893], [9.326, 8.822, 18.893], [5.491, 4.757, 16.923], [0.174, 2.177, 16.577], [3.835, 7.083, 13.939], [1.973, 3.783, 19.218], [10.341, 5.343, 15.323], [2.813, 6.524, 12.253], [1.206, 0.376, 14.884], [2.026, 2.518, 17.143], [10.148, 3.582, 18.093], [6.084, 1.448, 14.645], [1.986, 9.536, 16.219], [6.657, 3.182, 15.93], [7.858, 5.001, 15.588], [3.373, 8.727, 19.295], [5.607, 5.842, 13.707], [5.754, 9.841, 15.407]]}, "structure_after_r2SCAN": {"cell_angstrom": [10.5, 10.5, 29.0], "elements": "O O O O O O O O O Si O O Si Si O Si Si Si O O O O O O O Si O O O O O Si O O O O O O O O O O Si Si Si O Si O O O Si O O O Si Si O O Si Si Si O Si O Si Si O O Si O Si Si O Hf O O O O O O O Hf Hf O O O Hf Hf O Hf O O O Hf Hf O Hf O O O Hf O O O O O O Hf O O O O Hf O O Hf O Hf Hf O O O O Hf O Hf O O O O O Hf O Hf Hf O Hf Hf O Hf O Hf O O O O O Lu O O Sn Lu Lu O O O O O O Sn Lu O Lu O Lu", "tags": "100100010010101110101101110110001101111000110010000000101110111110110000222121121221112121122211111112121211212221111122122112111222221221222122111111111111111111111", "positions_angstrom": [[1.008, 2.367, 10.087], [7.977, 2.748, 7.012], [0.426, 9.484, 7.594], [4.184, 9.231, 10.718], [2.584, 2.646, 5.884], [4.185, 0.449, 6.346], [9.515, 9.741, 5.408], [1.464, 5.67, 9.892], [2.039, 4.202, 7.911], [7.746, 1.691, 8.207], [-0.224, 9.722, 12.686], [6.371, 1.012, 7.751], [2.398, 2.238, 9.263], [0.568, 9.525, 5.968], [7.014, 3.585, 13.161], [5.447, 5.574, 9.727], [1.524, 5.684, 11.508], [9.56, 9.828, 8.382], [6.647, 9.86, 10.22], [1.297, 8.131, 5.47], [8.525, 6.0, 10.344], [3.743, 2.664, 9.824], [8.597, 4.931, 5.77], [8.526, 8.139, 11.778], [7.5, 1.994, 9.764], [0.747, 2.816, 11.657], [0.085, 3.268, 6.382], [8.327, 5.919, 13.072], [5.424, 4.875, 11.183], [8.351, 9.051, 7.626], [9.152, 0.88, 8.212], [5.559, 10.349, 7.004], [1.624, 4.132, 12.013], [0.103, 6.355, 11.976], [2.138, 6.81, 7.646], [3.843, 0.742, 12.622], [9.789, 9.464, 9.942], [6.033, 1.505, 11.74], [9.746, 3.248, 12.057], [9.245, 4.48, 8.354], [2.243, 1.184, 8.037], [7.773, 6.522, 7.722], [9.01, 6.602, 11.767], [3.768, 9.681, 12.221], [9.147, 3.828, 6.846], [1.614, 5.299, 5.588], [5.093, 1.644, 13.014], [8.038, 7.598, 5.385], [1.598, 0.23, 5.635], [6.657, 4.666, 8.981], [1.607, 3.85, 6.392], [4.051, 5.562, 8.904], [10.165, 6.702, 6.75], [6.602, 9.758, 5.864], [7.097, 0.822, 10.808], [1.216, 6.734, 6.311], [1.15, 1.54, 12.566], [4.649, 8.842, 13.3], [5.453, 8.842, 9.757], [2.69, 1.112, 6.467], [5.636, 4.342, 12.681], [2.183, 9.526, 12.483], [9.242, 9.55, 11.481], [5.772, 7.223, 9.864], [1.078, 0.032, 13.125], [8.066, 5.465, 8.902], [4.585, 3.183, 13.179], [8.382, 0.396, 11.672], [8.619, 6.443, 6.349], [5.19, 9.317, 8.235], [2.451, 5.576, 8.659], [8.099, 9.102, 6.015], [4.988, 3.255, 21.527], [3.518, 6.756, 22.914], [2.222, 1.508, 23.29], [9.812, 0.051, 17.047], [4.664, 8.505, 23.34], [8.576, 5.411, 19.038], [5.055, 1.935, 17.02], [7.517, 3.257, 21.337], [1.885, 7.838, 14.547], [6.104, 5.005, 21.818], [0.853, 1.508, 21.815], [6.039, 4.902, 19.66], [2.38, 7.454, 17.228], [6.451, 8.507, 19.754], [0.855, 8.507, 21.812], [10.202, 6.68, 19.249], [9.916, 1.505, 23.341], [3.421, 0.906, 17.561], [9.089, 2.387, 15.045], [2.223, 8.51, 23.287], [2.221, 5.011, 23.288], [3.518, -0.245, 22.917], [8.25, 2.726, 19.341], [5.004, 7.37, 15.61], [5.016, 3.457, 18.515], [8.557, 0.804, 19.168], [1.767, 10.0, 17.921], [0.055, 5.954, 17.431], [0.986, 6.362, 15.662], [2.268, 6.757, 21.33], [0.677, 1.438, 19.694], [4.662, 5.004, 23.34], [0.788, 5.107, 19.776], [7.472, 5.008, 23.294], [7.363, 3.295, 17.684], [8.912, 3.988, 13.689], [-0.262, 3.258, 21.528], [6.905, 9.948, 17.13], [-0.261, 6.758, 21.527], [9.916, 8.507, 23.34], [8.768, 6.757, 22.92], [-0.086, 8.183, 16.041], [0.883, 8.401, 19.712], [3.988, 5.999, 16.894], [4.482, 10.048, 18.68], [8.578, 8.778, 16.639], [3.516, 3.254, 22.918], [7.518, -0.243, 21.335], [3.518, 2.196, 19.086], [7.474, 1.509, 23.295], [7.519, 6.756, 21.336], [8.908, 4.768, 17.006], [6.28, 1.834, 19.629], [6.105, 1.507, 21.82], [2.749, 5.502, 15.344], [3.339, 4.633, 18.305], [7.671, 6.802, 17.041], [2.267, -0.243, 21.331], [4.99, -0.243, 21.528], [8.77, -0.245, 22.918], [-0.261, -0.243, 21.524], [0.853, 5.008, 21.814], [6.759, 6.677, 18.978], [4.664, 1.506, 23.344], [6.106, 8.506, 21.817], [6.523, -0.15, 19.012], [4.992, 6.756, 21.527], [8.768, 3.256, 22.921], [7.473, 8.509, 23.293], [-0.09, -0.279, 19.035], [2.265, 3.257, 21.333], [9.915, 5.007, 23.342], [7.542, 8.585, 14.945], [4.827, 7.058, 18.437], [3.562, 10.074, 15.936], [6.898, 6.557, 14.858], [9.057, 8.444, 18.681], [5.347, 4.548, 16.691], [0.003, 1.719, 16.207], [3.673, 6.918, 13.784], [1.671, 3.319, 18.947], [10.176, 4.953, 15.105], [2.795, 6.472, 11.991], [1.01, 0.232, 14.786], [1.784, 2.13, 16.924], [9.912, 3.131, 17.832], [5.798, 1.137, 14.391], [1.744, 9.19, 16.0], [6.379, 2.916, 15.638], [7.701, 4.642, 15.405], [3.128, 8.376, 19.049], [5.416, 5.62, 13.627], [5.555, 9.565, 15.242]]}, "run_times": ["melt and quench of 2 cells with the learned potential PET-MAD, 64 runs (165 atoms): 3,863 to 7,156 s each on 4 vCPUs (AMD EPYC).", "r²SCAN relaxation, 128 runs (165 atoms): 141 to 1,082 s each on 16 vCPUs (AMD EPYC, Intel Xeon).", "HSE06 single point, 4 runs (165 atoms): 471 to 678 s each on 16 vCPUs (AMD EPYC)."]}